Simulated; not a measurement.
{"formula": "CrCl3", "space_group": "C2/m", "property": "band gap and magnetic moments under pressure", "method": {"name": "r²SCAN+U+rVV10 (U = 1 eV on Cr), from cells of slightly less and more volume with the shape and atoms relaxed, at 0 K", "program": "dft", "known_error": "In our tests of r²SCAN on nine mostly stiff crystals without moments, the gap's dE/d ln V was on average 1.0 eV from the measured one and its dE/dP 7 meV per GPa, though a soft crystal's error per GPa can be many times that, and those tests say nothing of a magnet's slopes."}, "notes": ["Its molecules, chains or layers are only weakly bound to one another, so the modulus, and any slope per GPa, is rough.", "The remaining notes are on the crystal's structure and ground state.", "In our tests on five chlorides and bromides, the gap in r²SCAN with a U was up to 1.5 eV too narrow.", "r²SCAN+U+rVV10 can choose the wrong magnetic order, or give one to a crystal that really has none."], "caution": "Some of these results are doubtful; see the notes after them.", "values": {"gap_slope_with_pressure_meV_per_GPa": -4.2, "gap_slope_with_log_volume_eV": 0.09, "least_direct_gap_slope_with_log_volume_eV": 1.2, "log_moment_slope_with_log_volume": 0.08, "hydrostatic_bulk_modulus_GPa": 20.7}, "structure": {"cell": {"a": 5.976, "b": 10.345, "c": 6.086, "beta": 108.55}, "sites": [["Cr", "4g", 0, 0.1666, 0], ["Cl", "4i", 0.2211, 0, 0.2331], ["Cl", "8j", 0.251, 0.3236, 0.2307]], "relaxed_in": "r²SCAN+U+rVV10 (U = 1 eV on Cr)", "starting_structure": "a calculated one from the Materials Project"}, "ground_state": {"method": "r²SCAN+U+rVV10", "program": "dft", "energy_above_hull_meV_per_atom": 0, "band_gap_eV": 2.58, "magnetic_order": "ferromagnetic", "kind_of_order_is_decided_in_this_method": false}, "notes_on_the_results": {"notes": ["With 2% less and more volume (steps of 0.02 in ln V), and the shape and atoms relaxed, in the same magnetic order, the pressure changes by +0.46 and −0.37 GPa, which is a bulk modulus of 20.7 GPa. Each 1% of volume changes a by 0.17%, b by 0.18% and c by 0.58%, and the angles too.", "The r²SCAN+U+rVV10 gap changes by −2 meV when squeezed and by +2 meV when stretched, so dE/d ln V is 0.09 eV and dE/dP is −4.2 meV per GPa.", "The least direct gap changes by −25 meV when squeezed and by +23 meV when stretched, so its dE/d ln V is 1.20 eV and its dE/dP is −57.8 meV per GPa.", "The integral of the spin density's size, which is 0.83 μB per atom, changes by −0.16% when squeezed and by +0.15% when stretched, so d ln m/d ln V is 0.08. The net moment doesn't change.", "A slope of under 1 eV in the volume is within the method's error, so even its sign is unsure.", "The remaining notes are on the crystal's structure and ground state.", "The magnetic order is undecided, since the lowest states are too close to rank with confidence.", "The gap depends on the order: in r²SCAN+U+rVV10 and on the same k-points, another state, with opposed spins and no net moment, has a gap that is 0.20 eV wider."]}, "run_times": {"this_property": ["r²SCAN+U+rVV10 relaxation in a fixed cell, 9 runs (8 atoms, 240 k-points, spin-polarised): from 12 s (1 step) to 29 s (4 steps) on 16 vCPUs (AMD EPYC), summing to 2.9 min.", "r²SCAN+U+rVV10 single point with band energies, 3 runs (8 atoms, 240 k-points, bands at 53 k-points, spin-polarised): 14 to 19 s each on 16 vCPUs (AMD EPYC), summing to 51 s.", "Together these used 59 vCPU-minutes."]}}